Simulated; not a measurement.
{"formula": "Ir3Si", "space_group": "I4/mcm", "property": "vacancy", "of": {"defect": "Ir vacancy", "site": ["Ir", "4a", 0, 0, 0.25], "charge": 0}, "method": {"name": "r²SCAN supercell, relaxed in a fixed cell", "program": "dft", "known_error": "In 25 pure metals the vacancy's energy was 0.3 eV from the measured one on average and up to 1.1 eV off; no alloy or metallic compound was checked, and of magnetic compounds only two oxides, whose O vacancies were 0.3 and 0.9 eV too high."}, "notes": ["It is in a supercell of 64 atoms that repeats every 10.5 Å.", "An element's sites are numbered in the order in which the structure lists them.", "The values leave out spin–orbit coupling."], "caution": "Some of these results are doubtful; see the notes after them.", "structure": {"cell": {"a": 5.244, "c": 7.978}, "sites": [["Ir", "4a", 0, 0, 0.25], ["Ir", "8h", 0.184, 0.684, 0], ["Si", "4b", 0, 0.5, 0.25]], "relaxed_in": "r²SCAN", "starting_structure": "a calculated one from the Materials Project"}, "values": {"formation_energy_with_its_atom_put_in_its_element_eV": 1.39, "the_same_with_no_atom_moved_eV": 1.53, "element_as": "fcc Ir (space group Fm-3m)", "change_of_net_moment_muB": 0.0}, "ground_state": {"method": "r²SCAN", "program": "dft", "energy_above_hull_meV_per_atom": 29, "magnetic_order": "none"}, "notes_on_the_results": {"notes": ["Of the sites that DFT relaxed, the cheapest is Ir1.", "Relaxing moves the nearest atoms: 4 Si by under 0.01 Å on average; 8 Ir by 0.04 Å inwards on average.", "A learned potential (PET-OMat) gave DFT its first guesses, and found no other low minimum by pushing the atoms around this vacancy. Also relaxed: Ir2, 0.42 eV higher (its largest move is Si's 0.27 Å). That comparison is only on the relaxation's coarser k-points.", "The crystal lies above a mixture that has elemental Ir, so Ir's chemical potential in it may be above the element's, which would raise the energy by as much."]}, "run_times": {"this_property": ["The learned potential PET-OMat, relaxations of a supercell with a vacancy (63 atoms, 2 defect positions): 24 s on 16 vCPUs (Intel Xeon).", "r²SCAN relaxation in a fixed cell, 3 runs (16 k-points): from 32 s (64 atoms, 5 steps) to 51 s (63 atoms, 6 steps) on 16 vCPUs (AMD EPYC), summing to 2.0 min.", "r²SCAN single point, 6 runs (63 atoms): from 30 s (16 k-points) to 2.3 min (200 k-points) on 16 vCPUs (AMD EPYC), summing to 6.3 min.", "r²SCAN single point, 3 runs: from 5 s (8 atoms, 128 k-points) to 60 s (63 atoms, 16 k-points) on 4 vCPUs (AMD EPYC), summing to 81 s.", "Together these used 2.4 vCPU-hours.", "Its runs, timed or not, include those on the perfect crystal, but not any shared ones behind its element's energy."]}}